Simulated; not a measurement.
{"formula": "Hf2IrAu", "space_group": "P4/mmm", "property": "Mössbauer parameters", "of": {"nucleus": "197Au"}, "method": {"name": "r²SCAN", "program": "dft", "known_error": "Those of linear gold(I) were 11 to 38% too small, and those of square-planar gold(III) up to 1.9 mm/s off, most of all where the measured one is near zero."}, "notes": ["Spin–orbit coupling is left out, which can move the gradients at and beside Hf, Ir and Au. In our tests it moved some heavy elements' by next to nothing, and Bi's in Bi₂Se₃ by over half.", "The line was fitted to shifts from −1.47 to +2.45 mm/s, so one outside that range may be further off."], "values": {"sites": {"Au": {"isomer_shift_mm_per_s": null, "quadrupole_splitting_mm_per_s": 0.38, "Vzz_1e21_V_per_m2": 3.6, "asymmetry": 0, "Vzz_axis": "along c"}}}, "structure": {"cell": {"a": 3.214, "c": 7.119}, "sites": [["Hf", "2g", 0, 0, 0.2345], ["Ir", "1c", 0.5, 0.5, 0], ["Au", "1d", 0.5, 0.5, 0.5]], "relaxed_in": "r²SCAN", "starting_structure": "a calculated one from the Alexandria database"}, "ground_state": {"method": "r²SCAN", "program": "dft", "energy_above_hull_meV_per_atom": 115, "magnetic_order": "none"}, "notes_on_the_results": {"notes": ["The parameters are for atoms at rest. Velocities are for the γ ray of 77.3 keV. The splitting has the sign of eQVzz, for the ground level's tabulated quadrupole moment Q of +547 mb (Stone, IAEA, INDC(NDS)-0833, 2021).", "At Au the isomer shift comes out as +5.12 mm/s.", "By Löwdin's projections in the DFT code, Au's d orbitals hold 9.52 electrons, and dxy + dx²−y² − (dxz + dyz)/2 − dz² is +0.02, with z along the axis of Vzz. These counts move charge from anions to cations, so they compare only between sites with like neighbours, and to about 0.03 electron. A positive imbalance makes Vzz more positive, but uneven p orbitals, which aren't counted, often outweigh it.", "The isomer shift is against a source in Pt, from the density at the nucleus by a straight line that is fitted to the measured shifts of 12 sites. It misses those by nearly a fifth of their range, so the shift isn't given as a value."]}, "run_times": {"this_property": ["r²SCAN single point with electric field gradients (4 atoms, 13,750 k-points): 79 s on 4 vCPUs (Intel Xeon).", "r²SCAN single point with electric field gradients on a coarser k-mesh as a check (4 atoms, 5,184 k-points): 3.2 min on 4 vCPUs (Intel Xeon).", "r²SCAN single point (4 atoms, 2,890 k-points): 36 s on 4 vCPUs (Intel Xeon).", "Together these used 21 vCPU-minutes."]}}